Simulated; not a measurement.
{"formula": "Ca5CdO6", "space_group": "C2/m", "property": "refractive index and optical absorption", "method": {"name": "r²SCAN by independent particles, moved to HSE06's gap, without excitons, local fields, phonons or spin–orbit coupling", "program": "dft", "known_error": "In our tests on 54 crystals with direct gaps over 1.2 eV, it missed the refractive index measured below the gap by 3% on average, while Abbe numbers were about a quarter too high, and absorption near the edge was often only half the measured."}, "notes": ["The remaining notes are on the crystal's structure and ground state.", "The gap in r²SCAN is typically 20 to 30% too narrow, by our tests."], "values": {"refractive_index_at_long_wavelengths": 1.88, "electronic_permittivity": 3.55, "refractive_index_at_589_nm": 1.92, "birefringence_at_long_wavelengths": 0.001, "birefringence_at_589_nm": 0.001, "abbe_number": 36, "onset_of_direct_absorption_at_1_per_μm_eV": 4.91, "onset_above_band_gap_eV": 0.16, "onset_of_direct_absorption_at_10_per_μm_eV": 5.52, "direct_absorption_at_589_nm_per_μm": 0, "efficiency_of_an_ideal_solar_cell_0.5_μm_thick_by_direct_absorption_percent": 0.0}, "structure": {"cell": {"a": 5.851, "b": 10.13, "c": 5.848, "beta": 109.49}, "sites": [["Ca", "2a", 0, 0, 0], ["Ca", "4g", 0, 0.3351, 0], ["Ca", "4h", 0, 0.167, 0.5], ["Cd", "2d", 0, 0.5, 0.5], ["O", "4i", 0.2477, 0, 0.7521], ["O", "8j", 0.248, 0.168, 0.248]], "relaxed_in": "r²SCAN", "starting_structure": "a calculated one from the Open Quantum Materials Database"}, "ground_state": {"method": "r²SCAN", "program": "dft", "energy_above_hull_meV_per_atom": 0, "magnetic_order": "none"}, "notes_on_the_results": {"notes": ["Every transition is moved up by 0.93 eV, which makes the least direct gap 4.90 eV, as in HSE06. The band gap in HSE06 is 4.75 eV, and without phonons nothing is absorbed between the two.", "The transition across r²SCAN's least direct gap, at Γ, is allowed: its Kane energy 2|p|²/m is 6.57 eV, as a mean over polarisations. That is summed over the 3 transitions within about 0.03 eV of the lowest.", "Up to 12 eV, the mean ε₂, smoothed by 0.1 eV, has peaks of 4.1 at 7.0 eV, 4.1 at 8.8 eV and 4.8 at 11.1 eV.", "The onsets share the error of HSE06's gap. In our tests on crystals other than halides to which it gave 4 to 6 eV, HSE06 missed 14 measured band gaps by 0.4 eV on average, nearly always too narrow, and 28 edges of absorption by as much, either way."]}, "run_times": {"this_property": ["HSE06 single point with band energies (12 atoms, 36 k-points, bands at 4 k-points): 14 s on 16 vCPUs (Intel Xeon).", "r²SCAN single point with independent-particle optics (12 atoms, 5×5×5 k-mesh, 114 bands, k·p interpolation between the k-points): 60 s on 4 vCPUs (AMD EPYC).", "r²SCAN single point with independent-particle optics (12 atoms, 5×5×5 k-mesh, 1 k-point for the optics, 47 empty bands): 15 s on 4 vCPUs (AMD EPYC).", "Together these used 8.7 vCPU-minutes."]}}